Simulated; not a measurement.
{"formula": "Mn2Ni4GaAl", "space_group": "P4/mmm", "property": "electric field gradients and quadrupole couplings", "method": {"name": "r²SCAN", "program": "our DFT code", "known_error": "In our tests on 74 crystals, none a known magnet or with a U, 83 quadrupole couplings lay typically 10% from the measured ones, but small ones can be far off, and in four salts with nearly degenerate d orbitals Fe's Mössbauer splittings were mostly 1.6 to 3 times too large."}, "notes": ["The gradients are for atoms at rest. Vzz is the tensor's principal value of largest size. A coupling is the size of eQVzz/h, for the isotope's tabulated quadrupole moment Q (Stone, IAEA, INDC(NDS)-0833, 2021). A site's number counts its element's sites in the structure's order.", "The gradient at Ni is less sure than the known error says. In our repeats of gradients over 0.3 × 10²¹ V/m² that passed our other checks, our DFT code's and VASP's sizes differed by over a quarter at 17 of 48 sites of Ni and 12 of 44 of Ir, against 4% of all others.", "The gradients are those of the magnetic state, whose order, uneven filling of the orbitals or slight distortion can give a site a gradient or an asymmetry that the structure's symmetry forbids. Where it makes a site's atoms differ, the largest is given. An NQR line leaves out the hyperfine field of that order, which would split it.", "The remaining notes are on the crystal's structure and ground state.", "r²SCAN can give a metal moments that are too large, or that the real one lacks, and can choose the wrong order."], "caution": "Some of these results are doubtful; see the notes after them.", "structure": {"cell": {"a": 3.927, "c": 6.223}, "sites": [["Mn", "1a", 0, 0, 0], ["Mn", "1d", 0.5, 0.5, 0.5], ["Ni", "4i", 0, 0.5, 0.2485], ["Ga", "1b", 0, 0, 0.5], ["Al", "1c", 0.5, 0.5, 0]], "relaxed_in": "r²SCAN", "starting_structure": "a calculated one from the Open Quantum Materials Database"}, "values": {"sites": {"Mn1": {"Vzz_1e21_V_per_m2": 0.71, "asymmetry": 0.0, "isotope": "55Mn", "quadrupole_coupling_size_MHz": 5.66, "highest_NQR_line_MHz": 1.7}, "Mn2": {"Vzz_1e21_V_per_m2": -0.73, "asymmetry": 0.0, "isotope": "55Mn", "quadrupole_coupling_size_MHz": 5.86, "highest_NQR_line_MHz": 1.76}, "Ni": {"Vzz_1e21_V_per_m2": -2.36, "asymmetry": 0.05, "isotope": "61Ni", "quadrupole_coupling_size_MHz": 9.26, "highest_NQR_line_MHz": 4.63}, "Ga": {"Vzz_1e21_V_per_m2": 0.86, "asymmetry": 0.0, "isotope": "69Ga", "quadrupole_coupling_size_MHz": 3.54, "highest_NQR_line_MHz": 1.77}, "Al": {"Vzz_1e21_V_per_m2": 0.19, "asymmetry": 0.0, "Vzz_axis": "along c", "isotope": "27Al", "quadrupole_coupling_size_MHz": 0.69, "highest_NQR_line_MHz": 0.207}}}, "ground_state": {"method": "r²SCAN", "program": "our DFT code", "energy_above_hull_meV_per_atom": 0, "magnetic_order": "ferromagnetic"}, "notes_on_the_results": {"notes": ["By Löwdin's projections, Al's p orbital along the axis of Vzz holds 0.97 electrons, and the two across it 0.95 each on average. These counts move charge from anions to cations, so they compare only between sites with like neighbours, and to about 0.03 electron. In our tests an imbalance of under 0.2 electron followed the gradient poorly.", "At Mn1, Mn2, Ni and Ga, a coarser mesh of k-points may change the gradient by up to a quarter, or by 0.04 × 10²¹ V/m² where it is small."]}, "run_times": {"this_property": ["Our DFT code, r²SCAN single point with electric field gradients, 2 runs (8 atoms, spin-polarised): 40 s (1,792 k-points) and 60 s (4,050 k-points) on 16 vCPUs (AMD EPYC).", "Our DFT code, r²SCAN single point (8 atoms, 968 k-points, spin-polarised): 72 s on 4 vCPUs (AMD EPYC).", "Together these used 31 vCPU-minutes."]}}